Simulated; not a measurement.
{"formula": "ScAuSn", "space_group": "F-43m", "property": "point defect", "of": {"defect": "interstitial H"}, "method": {"name": "DD-RSH-CAM supercell at one k-point, with the atoms held where r²SCAN left them after a search in PBEsol, and corrected for its size", "program": "VASP 6.6.1, with our DFT code for the band gap and the permittivities, and pydefect 0.10.1 for the correction", "known_error": "Hydrogen's levels were 0.13 eV from measured ones on average in eight semiconductors."}, "notes": ["Charges from +1 to −1 were calculated, in a supercell of 48 atoms whose images lie 11.2 Å apart. There, at one mean-value k-point, away from Γ, VASP relaxed ten defect structures with PBEsol, and then, with r²SCAN, the best at each charge that the defect held. A relaxation stops, often at its first step in the second functional, once it is predicted to gain under 4 meV more in the first or 8 meV in the second, and that gain is counted. One that runs out of steps may have up to 50 meV left. The size correction (after Kumagai and Oba) uses a static permittivity of 19.9.", "Only its likeliest places were calculated, so a lower one may have been missed. Only the nearest neighbours are listed, so longer bonds may be left out.", "The remaining notes are on the crystal's structure and ground state.", "In an intermetallic compound, boride, carbide or silicide of a transition metal, the gap in r²SCAN can be too wide as well as too narrow.", "With spin–orbit coupling a gap in r²SCAN is usually too narrow, so it needn't be nearer the real one than the gap without."], "caution": "Some of these results are doubtful; see the notes after them.", "values": {"host_band_gap_eV": 0.12, "stable_charges": [0, -1], "transition_levels": [{"charges": "0/-1", "above_valence_band_eV": 0.03, "below_conduction_band_eV": 0.09, "kind": "shallow acceptor"}]}, "structure": {"cell": {"a": 6.464}, "sites": [["Sc", "4a", 0, 0, 0], ["Au", "4c", 0.25, 0.25, 0.25], ["Sn", "4b", 0.5, 0.5, 0.5]], "relaxed_in": "r²SCAN", "starting_structure": "a measured one from the Crystallography Open Database"}, "ground_state": {"method": "r²SCAN", "program": "our DFT code", "energy_above_hull_meV_per_atom": 0, "magnetic_order": "none"}, "notes_on_the_results": {"notes": ["VASP then ran DD-RSH-CAM on three of the defect's structures and on the perfect cell, with the atoms held. Those are the states that were stable in r²SCAN or might become so, and the hybrid hasn't tested any other charge. The valence-band top is the perfect cell's highest level, moved by r²SCAN's step from its k-point to the true top, and the gap of 0.1 eV is DD-RSH-CAM's by our DFT code. These values leave out spin–orbit coupling, which narrows the ground state's gap by 0.14 eV. DD-RSH-CAM's share of exact exchange falls from 100% at short range to 6% at long range, which is the inverse of the crystal's electronic permittivity, and is half way between at 0.4 Å. Where a band edge is made of d levels whose shell isn't full, DD-RSH-CAM's gap can be far too wide: by 1 to 3 eV in the monoxides from MnO to NiO (Liu et al., 2020, J. Phys.: Condens. Matter 32, 015502). In our tests it is 0.7 eV too wide in TiO₂, whose shell is empty, and in LiCoO₂, whose cobalt has no moment, it is 6.5 eV where HSE06 gives 4.2.", "As the Fermi level rises through the gap, the defect's charge goes from 0 to −1. (0/−1) is shallow: no deeper state of its hole was found, and a hydrogen-like model with a calculated band mass of 0.82 free-electron masses binds it by roughly 0.028 eV. No positive state was found to be stable in the gap (though the crossing (+1/−1) lies only 0.07 eV inside the valence band).", "Counting from the valence-band top, the study from r²SCAN's energies, in HSE06's gap of 0.3 eV, has (+1/0) at 0.02 eV; (0/−1) shallow, about 0.028 eV from the valence-band top by a hydrogen-like model. That puts (+1/0) 0.29 eV below HSE06's conduction-band bottom.", "At a charge of −1, it has 4 Sc at 2.55 to 2.72 Å and 4 Sn at 2.78 to 2.91 Å.", "A shallow level's depth isn't the hybrid's own, since the model takes its mass and permittivity from the study in r²SCAN. The level (0/−1) lies so near the conduction-band bottom that the charge −1 may not be stable."]}, "run_times": {"this_property": ["Our DFT code, r²SCAN DFPT permittivity and Born charges with their ground state (3 atoms, 7×7×7 k-mesh, further k-points of its own for the field's response): 13 s on 4 vCPUs (AMD EPYC).", "Our DFT code, RPA@r²SCAN dielectric matrix at one q-point with its ground state (3 atoms, 2×2×2 k-mesh, 606 empty bands, 150 eV screening cutoff): 5 s on 4 vCPUs (AMD EPYC).", "Our DFT code, DD-RSH-CAM single point (3 atoms, 6×6×6 k-mesh): 14 s on 16 vCPUs (AMD EPYC).", "Our DFT code, DD-RSH-CAM's screened stand-in single point with band energies (3 atoms, 6×6×6 k-mesh, bands at 1 k-point): 19 s on 16 vCPUs (AMD EPYC).", "Our DFT code, r²SCAN single point (3 atoms, 5×5×5 k-mesh): 7 s on 4 vCPUs (AMD EPYC).", "Our DFT code, HSE06 single point with band energies (3 atoms, 6×6×6 k-mesh, bands at 1 k-point): 11 s on 16 vCPUs (AMD EPYC).", "Our DFT code, r²SCAN single point with band energies (3 atoms, 7×7×7 k-mesh, bands at 4 k-points): 8 s on 4 vCPUs (AMD EPYC).", "Our DFT code, r²SCAN DFPT Γ-point phonons, permittivity and Born charges with their ground state (3 atoms, 7×7×7 k-mesh, further k-points of its own for the field's response): 19 s on 4 vCPUs (AMD EPYC).", "pydefect, finite-size charge corrections, 12 runs: 2 s each on 4 vCPUs (AMD EPYC), summing to 24 s.", "Its runs, timed or not, include those on the perfect crystal, and the semilocal search for the defect's structures."]}}